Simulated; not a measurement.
{"formula": "Sc8O2N", "space_group": "P-3m1", "property": "magnetic ground state among collinear orders", "method": {"name": "r²SCAN", "program": "dft", "known_error": "On metals with no moment on V to Ni or in an f shell in our tests, it told rightly whether a magnet has a net moment or is an antiferromagnet in 4 of 7, gave moments to 7 of 18 that have no magnetic order, and made weak magnets' moments several times too large. Its competing phases and elements may have used any of our builds. Put on one zero, their energies agreed within 0.13 meV per atom in nine of ten, but about one magnetic run in fifty ended in another state."}, "notes": ["The moments are spins alone, and a site's is that within a sphere whose radius is about 0.4 of its atom's shortest bond.", "A label such as Sc1 counts that element's sites, in the structure's order."], "caution": "Some of these results are doubtful; see the notes after them.", "structure": {"cell": {"a": 6.661, "c": 5.47}, "sites": [["Sc", "2d", "1/3", "2/3", 0.2941], ["Sc", "6i", 0.1618, 0.8382, 0.7746], ["O", "2d", "1/3", "2/3", 0.6689], ["N", "1a", 0, 0, 0]], "relaxed_in": "r²SCAN", "starting_structure": "a calculated one from the Alexandria database"}, "values": {"magnetic_order": "antiferromagnetic", "kind_of_order_is_decided_in_this_method": false, "net_moment_μB_per_formula_unit": 0.0, "site_moments_μB": {"Sc1": [0.16, -0.16], "Sc2": [0.11, -0.11]}, "list_of_orders": [{"order": "parallel spins (no moment on Sc)", "energy_meV_per_magnetic_atom": 0}, {"order": "the ground state's order (spins opposed in all of the Sc1–Sc1 pairs at 4.50 Å)", "energy_meV_per_magnetic_atom": 1.3}, {"order": "no moments", "energy_meV_per_magnetic_atom": 3.3}]}, "ground_state": {"method": "r²SCAN", "program": "dft", "energy_above_hull_meV_per_atom": 109}, "notes_on_the_results": {"notes": ["By their coarse meshes of k-points, the list's energies can be several meV off.", "The magnetic order is undecided, since the lowest states are too close to rank with confidence. One of them has a net moment of 0.9 μB per formula unit, and the values are for another. Spins are parallel out to 3.23 Å, and opposed in all of the Sc1–Sc2 pairs at 3.29 Å and in none at 3.35 Å. The spins form (001) layers 2.6 to 2.8 Å apart, two up and two down. The pairs that N bridges at over 140° are Sc–N–Sc at 4.47 Å (180°), all parallel. Only some starts reach its moments, and DFT often gives such a metal moments that the real one lacks, so this one's may not be real.", "This is the lowest state found from nine collinear starts. The list's distances and energies, per Sc, are from rougher runs with fewer k-points, on the structure relaxed from parallel spins. With the two compared states relaxed and with the full k-points, this state lies 3.1 meV per Sc below parallel spins."]}}